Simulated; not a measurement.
{"fragment": "MoI4", "formula": "MoI4", "covered_by": "Si*, 12 in the cell, or 10.7 a nm²", "face": "Mo(110)", "about": "Part of a network of reactions for the thermal atomic layer deposition of Mo on itself. The slab was cut from the crystal at rev-vdW-DF2's lattice (a = 3.149 Å), and is 6.7 Å thick, with its lowest 50% of atoms held. In rev-vdW-DF2's tests of this slab with Cl, CO and an adatom, a finer k-mesh than the energies' moved an energy of adsorption by up to 0.03 eV (1.5%), a wider cell (where the site was the same) by 0.02 eV (0.8%), and more held layers by 0.02 eV (0.9%), where the percentages are of those energies' mean size. ", "method": "Plane-wave PAW DFT in our DFT code. rev-vdW-DF2 made the structures and vibrations, from starts that learned potentials proposed, and r²SCAN+rVV10, optB88-vdW and RPBE are single points on those structures. optB88-vdW is close kin to rev-vdW-DF2, so their agreement shows little. RPBE has no dispersion, so it binds large fragments too weakly, to the slab and to each other. A star marks what is adsorbed. Energies are electronic, with no zero-point energy unless they say so. PET-MAD ran with D3 dispersion. The slab is Mo64, with its lowest 32 atoms held, in a cell of 1.12 nm² by 27.5 Å, with a dipole correction. Its k-mesh is 2×2 shifted for structures and 3×3 for energies, which are extrapolated from a Gaussian smearing of 0.2 eV. Each energy had a search for lower electronic states. rev-vdW-DF2's also tested for a magnet, and the other methods have spin only where it found one. In a bond or a structure the slab's atoms are marked (s) and the layer's (l), and z is from the slab's highest atom under the layer alone. Atoms count as bonded within 1.22 times the sum of their covalent radii plus 0.1 Å, and hollows of different stacking aren't told apart. Wavenumbers are with the slab held still, so by the reduced mass the stretch of a bond to one of its atoms is too low, by up to about half where that atom is much the lighter. The layer is held still too, so the stretch of a heavy atom's bond to one of its light atoms can be several times too low. The layer serves as the surface. Its atoms stay near their places in the lowest arrangement found in which all touch the slab, and none of the slab's moves by over about 1.8 Å. Each energy is taken against that layer alone. Whatever the equation names is added to the whole layer. Whether such a layer would form, or last at a process's temperature, isn't tested here.", "the_layer_alone_in_rev-vdW-DF2": {"copies_by_their_bonds": {"Si to 4 Mo": 8, "Si to 3 Mo": 4}, "contacts_of_bonding_length_between_copies": {"Si–Si": 12}}, "known_errors": ["Against 9 binding energies of H, O and small molecules on Ru, Rh and Ir, derived from measurements, the mean absolute error was 0.33 eV (29% of the mean size) in rev-vdW-DF2, 0.49 (43%) in r²SCAN+rVV10, 0.33 (29%) in optB88-vdW and 0.29 (25%) in RPBE. In rev-vdW-DF2, all of them were too strong. RPBE's error is mostly that of NH₃ and two alkanes, which it binds too weakly or not at all. In rev-vdW-DF2, 7 differences between them of over 0.2 eV (0.61 on average) were 25% off, and 100% had the right sign. So rev-vdW-DF2 missed our pass mark (0.2 eV and 25%, with differences under 50% off and 85% right in sign). Trends between faces are barely tested. No measured case had a halogen, a precursor or a large ligand, or was on Mo or a compound.", "In all 26 whole reactions that were checked against tabulated enthalpies (of metal halides, carbonyls and RuO₄), all four methods put the way from the gaseous precursor to the film too far uphill, by a mean 1.6 to 1.9 eV a molecule (47% to 57% of the mean size). Their spread doesn't show this error, and how it's shared among the steps is unknown.", "That check is of clean faces. Among spectators only two values were checked, water's binding among O on Ru and CO's barrier to burning among O on Rh (with 0.44 of a layer, against the measured 0.5), and the mean absolute error was 0.18 eV (20% of the mean size) in rev-vdW-DF2, 0.33 (37%) in r²SCAN+rVV10, 0.18 (21%) in optB88-vdW and 0.27 (30%) in RPBE. These are too few for a pass.", "A lower arrangement may exist. A fragment that is no step's reactant has seldom had such a start.", "Of 161 random states and tops on covered faces, a search twice as long from another seed found one lower by over 0.1 eV for 29 (18%), by 1.12 eV at most, and only a higher one for 25. It found one for 1 of the 2 that had none.", "In 14 random cases with no spin in the narrower cells, VASP's r²SCAN+rVV10 gave the saddles' heights over their two ends within 0.008 eV of this program's on average (1.0% of their mean size), and 0.04 eV at worst."], "search": "The learned potential PET-MAD relaxed 112 starts, and then 96 changes to the lowest. The starts brought the free molecule down onto the layer, and as that could bond its centre to the surface, 72 more were docked. Another learned potential relaxed the lowest again, with more starts. DFT relaxed 5 of the proposed structures.", "reaction": "MoI4(g) → MoI4*", "its_energy_eV": {"covered": {"rev-vdW-DF2": -3.12, "r²SCAN+rVV10": -3.14, "optB88-vdW": -2.95, "RPBE": -1.28, "range": "1.86 eV, 71% of their mean size (0.19 eV without RPBE)", "signs": "agree"}}, "in_rev-vdW-DF2": {"bonded": "Mo to 1 Mo and 3 Si; I to 1 Si (×2)", "bonds_to_the_slab_Å": {"Mo1–Si(l)": [2.49, 2.55, 2.57], "Mo1–Mo(s)": [3.44], "I3–Si(l)": [2.64], "I4–Si(l)": [2.57]}, "own_bonds_Å": {"Mo1–I2": 2.75, "Mo1–I3": 2.94, "Mo1–I4": 2.96, "Mo1–I5": 2.77}, "bader_charge_e": -0.53, "bader_charges_e": {"Mo1": 0.69, "I2": -0.35, "I3": -0.24, "I4": -0.28, "I5": -0.34}, "work_function_eV": {"the_layer_alone": 5.19, "with_it": 5.18}, "structure_Å": "Mo1 0.00 0.00 3.46; I2 -0.61 1.84 5.41; I3 2.70 0.86 4.24; I4 -2.71 -0.98 4.15; I5 0.60 -2.29 4.92; Mo(s) 0.06 -0.06 0.02; Si(l) 0.60 1.93 2.00; Si(l) 1.65 -1.11 1.84; Si(l) -1.65 1.05 1.82; Si(l) 3.59 1.19 1.78; Si(l) -3.54 -1.28 1.74"}, "notes": ["On the clean face it relaxed to MoI2* + 2 I*."], "doubts": ["Some of these results are doubtful; see the notes after them."], "notes_on_the_results": {"doubts": ["In rev-vdW-DF2 1 of 5 starts of MoI4* didn't stay as they were. The lowest of those became MoI* + 3 I*, 1.32 eV below the given state, which may be short-lived."]}, "run_times": ["a search for a fragment's layers with the learned potential PET-MAD (89 atoms): 1,412 s on 16 vCPUs (AMD EPYC).", "anneals by molecular dynamics, and relaxations with a learned potential, and not DFT (76 atoms): 113 s on one shared H100.", "relaxations with a learned potential, and not DFT, 2 runs (76 to 81 atoms): 1 to 21 s each on one shared H100.", "rev-vdW-DF2 relaxation of a slab in our DFT code, 10 runs (76 to 81 atoms): 47 to 727 s each on 16 vCPUs (AMD EPYC, Intel Xeon).", "rev-vdW-DF2 single point on a slab in our DFT code, with a search for lower electronic states, 4 runs (76 to 81 atoms): 39 to 575 s each on 16 vCPUs (AMD EPYC).", "a search for a fragment's poses with the learned potential PET-MAD (81 atoms): 825 s on 16 vCPUs (Intel Xeon).", "r²SCAN+rVV10 single point on a slab in our DFT code, with a search for lower electronic states, 2 runs (76 to 81 atoms): 149 to 368 s each on 16 vCPUs (AMD EPYC, Intel Xeon).", "optB88-vdW single point on a slab in our DFT code, with a search for lower electronic states, 2 runs (76 to 81 atoms): 47 to 74 s each on 16 vCPUs (AMD EPYC).", "RPBE single point on a slab in our DFT code, with a search for lower electronic states, 2 runs (76 to 81 atoms): 33 to 106 s each on 16 vCPUs (AMD EPYC, Intel Xeon).", "rev-vdW-DF2 force constants of an adsorbate by finite differences in our DFT code (81 atoms): 948 s on 16 vCPUs (Intel Xeon)."]}